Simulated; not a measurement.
{"formula": "La2MgCoAl", "space_group": "P4/mmm", "property": "magnetic moments under pressure", "method": {"name": "r²SCAN, from cells of slightly less and more volume with the shape and atoms relaxed, at 0 K", "program": "dft", "known_error": "In our tests of r²SCAN on three strongly magnetic metals, the net moment's fall with pressure was within 12% of the measured one in two of them, but three times too small in YFe₂, and in 29 crystals whose d ln m/d ln V was 1 or more, another meta-GGA found no magnetic order in half, and typically differed by a factor of two in the rest."}, "notes": ["The remaining notes are on the crystal's structure and ground state.", "r²SCAN puts the magnetic metals Cr, Fe and Co too low in energy beside many of their compounds, so one that has been made can seem unstable, most of all where that element is among its competing phases."], "caution": "The crystal's structure or ground state is in some doubt; see the notes after the results.", "values": {"log_moment_slope_with_log_volume": 3.49, "hydrostatic_bulk_modulus_GPa": 49.9}, "structure": {"cell": {"a": 5.301, "c": 4.728}, "sites": [["La", "2e", 0, 0.5, 0.5], ["Mg", "1a", 0, 0, 0], ["Co", "1d", 0.5, 0.5, 0.5], ["Al", "1c", 0.5, 0.5, 0]], "relaxed_in": "r²SCAN", "starting_structure": "a calculated one from the Alexandria database"}, "ground_state": {"method": "r²SCAN", "program": "dft", "energy_above_hull_meV_per_atom": 129, "magnetic_order": "ferromagnetic"}, "notes_on_the_results": {"notes": ["With 2% less and more volume (steps of 0.02 in ln V), and the shape and atoms relaxed, in the same magnetic order, the pressure changes by +1.04 and −0.96 GPa, which is a bulk modulus of 49.9 GPa. Each 1% of volume changes a by 0.40% and c by 0.20%.", "The integral of the spin density's size, which is 0.14 μB per atom, changes by −7.28% when squeezed and by +6.68% when stretched, so d ln m/d ln V is 3.49. The net moment changes by −0.030 and +0.022 μB per formula unit.", "The remaining notes are on the crystal's structure and ground state.", "DFT often gives a metal weak moments that the real one lacks, so this one's may not be real."]}, "run_times": {"this_property": ["r²SCAN relaxation in a fixed cell, 5 runs (5 atoms, 686 k-points, spin-polarised, 1 step): 9 to 16 s each on 16 vCPUs (Intel Xeon), summing to 58 s."]}}